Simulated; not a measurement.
{"formula": "Sr2MnTaO6", "space_group": "C2/m", "property": "electric field gradients and quadrupole couplings", "method": {"name": "r²SCAN+U (U = 1.7 eV on Mn)", "program": "dft", "known_error": "In our tests on 74 crystals, none a known magnet or with a U, 83 quadrupole couplings lay typically 10% from the measured ones, but small ones can be far off, and in four salts with nearly degenerate d orbitals Fe's Mössbauer splittings were mostly 1.6 to 3 times too large."}, "notes": ["The gradients are for atoms at rest. Vzz is the tensor's principal value of largest size. A coupling is the size of eQVzz/h, for the isotope's tabulated quadrupole moment Q (Stone, IAEA, INDC(NDS)-0833, 2021). A site's number counts its element's sites in the structure's order.", "Spin–orbit coupling is left out, which can move the gradients at and beside Ta. In our tests it moved some heavy elements' by next to nothing, and Bi's in Bi₂Se₃ by over half.", "The gradients are those of the magnetic state, whose order, uneven filling of the orbitals or slight distortion can give a site a gradient or an asymmetry that the structure's symmetry forbids. Where it makes a site's atoms differ, the largest is given. An NQR line leaves out the hyperfine field of that order, which would split it.", "The remaining notes are on the crystal's structure and ground state.", "In our tests on oxides, the gap in r²SCAN with a U missed measured ones by 0.5 eV on average, and was about as often too wide as too narrow.", "r²SCAN+U can choose the wrong magnetic order, or give one to a crystal that really has none.", "With a U, an order of the d orbitals can distort a crystal far more than it really does."], "caution": "Some of these results are doubtful; see the notes after them.", "structure": {"cell": {"a": 9.932, "b": 5.487, "c": 5.512, "beta": 123.24}, "sites": [["Sr", "4i", 0.251, 0, 0.758], ["Mn", "2a", 0, 0, 0], ["Ta", "2d", 0, 0.5, 0.5], ["O", "4i", 0.2658, 0, 0.3173], ["O", "8j", 0.027, 0.2462, 0.7808]], "relaxed_in": "r²SCAN+U (U = 1.7 eV on Mn)", "starting_structure": "a calculated one from the Materials Project"}, "values": {"sites": {"Sr": {"Vzz_1e21_V_per_m2": -2.5, "asymmetry": 0.94, "isotope": "87Sr", "quadrupole_coupling_size_MHz": 18.5, "highest_NQR_line_MHz": 2.85}, "Mn": {"Vzz_1e21_V_per_m2": -3.82, "asymmetry": 0.16, "Vzz_axis": "at 88° to its shortest bond (to O)", "isotope": "55Mn", "quadrupole_coupling_size_MHz": 30.4, "highest_NQR_line_MHz": 9.09}, "Ta": {"Vzz_1e21_V_per_m2": -18.1, "asymmetry": 0.22, "isotope": "181Ta", "quadrupole_coupling_size_MHz": 1385, "highest_NQR_line_MHz": 295}, "O1": {"Vzz_1e21_V_per_m2": -0.88, "asymmetry": 0.37, "isotope": "17O", "quadrupole_coupling_size_MHz": 0.546, "highest_NQR_line_MHz": 0.16}, "O2": {"Vzz_1e21_V_per_m2": 4.69, "asymmetry": 0.11, "isotope": "17O", "quadrupole_coupling_size_MHz": 2.9, "highest_NQR_line_MHz": 0.869}}}, "ground_state": {"method": "r²SCAN+U", "program": "dft", "energy_above_hull_meV_per_atom": 0, "magnetic_order": "antiferromagnetic"}, "notes_on_the_results": {"notes": ["By Löwdin's projections, Mn's d orbitals hold 5.01 electrons, and dxy + dx²−y² − (dxz + dyz)/2 − dz² is −0.44, with z along the axis of Vzz. These counts move charge from anions to cations, so they compare only between sites with like neighbours, and to about 0.03 electron. A positive imbalance makes Vzz more positive, but uneven p orbitals, which aren't counted, often outweigh it.", "Where the asymmetry is near 1, Vzz's sign and axis say little.", "The remaining notes are on the crystal's structure and ground state.", "The crystal's relaxation began in space group Fm-3m with 10 atoms in the primitive cell, and didn't keep that symmetry.", "The electrons with a U may settle in several states, and this is the lowest that a search found in this cell."]}, "run_times": {"this_property": ["r²SCAN+U single point with electric field gradients (20 atoms, 192 k-points, spin-polarised): 66 s on 16 vCPUs (Intel Xeon).", "r²SCAN+U single point (20 atoms, 192 k-points, spin-polarised): 90 s on 16 vCPUs (Intel Xeon).", "Together these used 42 vCPU-minutes."]}}